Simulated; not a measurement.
{"material": "amorphous Al₅₀Hf₂₉Sc₂₁ oxide", "nominal_atomic_percent": {"Al": 18.9, "Hf": 10.96, "O": 62.19, "Sc": 7.94}, "how_its_cells_were_made": "The learned potential PET-MAD-S 1.6 cooled 6 melts of about 100 atoms (starting temperature 4100 to 4500 K) at 90 to 98 K/ps, with its pressure corrected to DFT's, to 45% of their starting temperature, and then to 300 K in a few ps. VASP, in r²SCAN+rVV10 without spin, then relaxed each glass's atoms and volume at 0 K. Springs kept the hot anions from pairing. So fast a quench leaves more disorder than a real glass has, and the composition may really crystallise or unmix.", "cell": "Number 5 of 6. One cell's values scatter about the glass's.", "atoms_in_the_cell": {"Al": 18, "Hf": 11, "O": 61, "Sc": 8}, "structure": {"method": "A learned potential's quench, last relaxed in r²SCAN+rVV10 by our DFT code.", "cubic_cell_side_angstrom": 10.501, "positions_angstrom": {"Al": [[0.05, 6.23, 5.62], [9.62, 5.55, 8.9], [1.3, 8.42, 9.61], [9.08, 7.82, 10.01], [8.7, 2.9, 3.58], [8.27, 7.13, 6.69], [4.1, 8.41, 8.59], [5.63, 5.6, 5.28], [7.44, 8.13, 2.36], [4.34, 8.27, 3.18], [3.71, 3.06, 2.76], [6.8, 1.73, 1.43], [6.9, 3.45, 9.27], [8.91, 9.27, 5.14], [9.29, 0.13, 2.85], [10.47, 2.47, 8.36], [9.04, 3.69, 6.58], [2.39, 0.45, 8.09]], "Hf": [[2.15, 5.94, 2.95], [1.33, 9.06, 2.58], [6.27, 9.52, 10.49], [3.86, 0.66, 5.42], [0.45, 0.92, 5.54], [3.38, 0.24, 0.78], [2.14, 5.61, 8.35], [6.88, 4.77, 2.0], [5.57, 8.38, 6.11], [6.11, 2.78, 4.86], [4.25, 5.5, 0.34]], "O": [[0.39, 4.25, 8.68], [1.31, 4.76, 1.5], [1.43, 6.6, 6.59], [0.01, 10.29, 1.65], [8.09, 3.33, 5.19], [9.28, 6.14, 0.1], [8.01, 4.7, 8.77], [4.6, 9.41, 4.66], [0.77, 1.06, 7.65], [5.15, 7.09, 4.48], [8.16, 0.66, 1.5], [0.12, 3.01, 6.14], [2.75, 4.27, 7.01], [10.43, 2.06, 10.1], [6.19, 4.72, 3.88], [1.99, 9.08, 0.58], [5.77, 8.61, 2.04], [4.04, 7.26, 7.03], [3.4, 6.85, 9.47], [0.61, 5.26, 4.31], [2.13, 1.87, 4.78], [4.77, 4.02, 1.67], [7.03, 2.44, 3.03], [7.61, 0.04, 9.33], [9.06, 0.27, 6.1], [0.58, 7.25, 2.3], [8.53, 7.17, 8.45], [6.14, 2.24, 8.29], [2.48, 7.74, 4.04], [2.53, 1.21, 9.72], [9.77, 1.6, 3.74], [9.35, 5.45, 6.7], [5.94, 8.1, 8.93], [3.07, 4.36, 3.78], [0.67, 6.79, 9.13], [9.52, 7.63, 5.5], [5.22, 4.07, 6.14], [4.33, 9.55, 9.98], [0.06, 9.77, 4.19], [6.03, 1.09, 5.87], [7.98, 8.51, 0.67], [7.08, 3.18, 0.48], [3.49, 1.56, 7.2], [2.95, 4.21, 9.73], [5.41, 4.6, 9.09], [8.85, 4.09, 2.37], [6.65, 6.38, 6.56], [4.53, 2.0, 3.9], [2.74, 2.09, 1.67], [7.52, 8.79, 6.29], [2.31, 9.09, 8.31], [7.96, 6.48, 2.58], [8.18, 9.31, 3.49], [4.56, 9.69, 7.21], [10.18, 9.12, 9.65], [6.19, 6.02, 0.5], [2.09, 10.14, 5.92], [3.23, 9.77, 2.62], [3.71, 6.73, 1.94], [5.44, 0.76, 0.92], [8.75, 2.45, 7.84]], "Sc": [[1.63, 3.03, 0.27], [9.87, 5.72, 1.91], [2.52, 8.19, 6.06], [4.35, 3.24, 7.88], [6.58, 6.22, 8.87], [7.42, 0.83, 7.43], [9.46, 0.34, 10.46], [1.85, 3.75, 5.32]]}}, "density": {"method": "The volume that VASP's r²SCAN+rVV10 gave after the learned potential's quench.", "known_error": "It was 4% from the measured density (root mean square) in 45 oxide glasses and dense films.", "g_per_cm3": 5.43}, "thermal_conductivity": {"method": "Calculated by the harmonic theory of Allen and Feldman, in r²SCAN+rVV10 without spin, by our plane-wave PAW DFT code. That relaxed the cell's atoms again at its volume, to 0.003 eV/Å, and found its force constants by perturbation theory, at 500 eV and Γ. They were interpolated to 4×4×4 wavevectors, with the long-ranged forces of the Born charges. A mode's diffusivity sums its couplings to the others by the heat flux, and we gave that sum's delta function a Gaussian's standard deviation of 1.3 meV, which is four spacings of the lower half of the modes. The modes have Bose–Einstein statistics, and the structure is frozen at every temperature. Anharmonicity, the long free paths of sound waves, any electrons' heat and a film's interfaces are left out.", "known_error": "It usually reads low, and it failed its check on films. For about 55 bulk oxide glasses at room temperature, it gave a median 0.8 of the measured value, and 0.65 to 1.1 for eight in ten. About a quarter of those were measured as diffusivities, which we multiplied by our own heat capacities. For 19 oxide and nitride films the median was 0.8 too, but that range was 0.5 to 1.6, and it predicted the changes between one laboratory's films no better than assuming none. In–Zn and In–Ga–Zn oxides read 0.45 to 0.75, and no oxide of Hf or Zr could be checked. Other temperatures are nearly unchecked, and the cold values can be much lower still, as Si₃N₄'s was at 100 K.", "cautions": ["Some of these results are doubtful; see the notes after them."], "at_300_k_w_per_m_k": 1.02, "along_x_y_and_z_at_300_k_w_per_m_k": [1.03, 1.04, 0.992], "by_temperature_w_per_m_k": {"100 K": 0.44, "150 K": 0.653, "200 K": 0.816, "250 K": 0.935, "300 K": 1.02, "400 K": 1.13, "500 K": 1.19, "600 K": 1.23}, "notes_on_the_results": {"cautions": ["In this cell, some interpolated modes away from Γ are imaginary, and are left out."]}}, "dielectric_response": {"method": "Perturbation theory in r²SCAN+rVV10 by our DFT code, on a shifted 2×2×2 mesh, with the ions' part from the harmonic modes at Γ. One soft mode can dominate that part in a cell.", "known_error": "These weren't themselves checked against measurements. In 356 oxide cells both constants were a median 2% above those of a method in VASP, whose static constant erred by about 25% against measured oxides. That one was 1.6 to 1.8 times too high for five of nine films with much La or Zr, and only 0.4 to 0.6 of the four highest measured constants, those of Nb₂O₅, SrTa₂O₆, LaLuO₃ and a bismuth borate.", "electronic_dielectric_constant": 3.57, "static_dielectric_constant": 14.6, "mean_born_charges_e": {"Al": 2.9, "Hf": 4.62, "O": -2.18, "Sc": 3.72}}, "run_times": ["r²SCAN+rVV10 relaxation, perturbation theory with a field and Allen–Feldman sums in our DFT code (98 atoms): 480 s on 16 vCPUs (AMD EPYC)."]}